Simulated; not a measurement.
{"formula": "RhTeCl", "space_group": "C2/m", "property": "spin–orbit splittings at the band edges", "method": {"name": "r²SCAN with spin–orbit coupling", "program": "dft", "known_error": "In our tests on 11 semiconductors with no atom heavier than tellurium, r²SCAN's split-off energies were typically 5% under the measured ones (in Carrier and Wei, arXiv:cond-mat/0403409), while its gaps are usually too narrow, and its spin splittings have had only one test against measurement (Sakano et al., arXiv:1205.3005)."}, "notes": ["The bands, and so the gap, were made self-consistent with spin–orbit coupling, with no atom moved.", "The crystal has an inversion, which with time reversal keeps every level twofold, so no band's spins are split.", "Coordinates of k are in the reciprocal axes of the conventional cell."], "caution": "The crystal's structure or ground state is in some doubt; see the notes after the results.", "structure": {"cell": {"a": 13.031, "b": 3.665, "c": 6.661, "beta": 118.63}, "sites": [["Rh", "4i", 0.2485, 0, 0.2532], ["Te", "4i", 0.3664, 0, 0.0348], ["Cl", "4i", 0.1316, 0, 0.464]], "relaxed_in": "r²SCAN+rVV10", "starting_structure": "a calculated one from the Materials Project"}, "values": {"r²SCAN_gap_without_the_coupling_eV": 0.91, "r²SCAN_gap_with_the_coupling_eV": 0.9, "valence_top_at": "near k = (1, 0, −0.42)", "conduction_bottom_at": "near k = (0.35, 0.27, 0.32)", "valence_spin_splitting_meV": 0, "valence_spin_splitting_coefficient_α_eV_Å": 0, "conduction_spin_splitting_meV": 0, "conduction_spin_splitting_coefficient_α_eV_Å": 0}, "measured": ["Measured: band gap 0.7 eV (295 K, transmission EELS excitation onset)."], "ground_state": {"method": "r²SCAN+rVV10", "program": "dft", "energy_above_hull_meV_per_atom": 0, "magnetic_order": "none"}, "notes_on_the_results": {"notes": ["Without the coupling, neither edge is a threefold level that lies clear of the other bands, so no split-off energy is given.", "The remaining notes are on the crystal's structure and ground state.", "In our tests on compounds of Rh, Ir, Pd, Pt or Au with oxygen or a halogen, so narrow a gap in r²SCAN+rVV10 was typically 45 to 65% narrower than HSE06's, which may itself be too wide."]}, "run_times": {"this_property": ["r²SCAN single point, 2 runs (6 atoms): 6 s (64 k-points) and 11 s (288 k-points) on 4 vCPUs (AMD EPYC).", "r²SCAN single point with band energies (6 atoms, 200 k-points, bands at 243 k-points): 8 s on 16 vCPUs (AMD EPYC).", "r²SCAN single point with band energies, 2 runs (6 atoms, 200 k-points): 9 s (bands at 25 k-points) and 11 s (bands at 41 k-points) on 4 vCPUs (AMD EPYC).", "r²SCAN+SOC single point with band energies (6 atoms, 108 k-points, with a search for the band edges over many further k-points): 6 s on 16 vCPUs (AMD EPYC).", "Together these used 6.2 vCPU-minutes."]}}